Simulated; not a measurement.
{"formula": "ZnTiO3", "space_group": "R-3", "property": "Seebeck coefficient against doping and temperature", "of": {"carriers": "electrons"}, "method": {"name": "Boltzmann equation at a constant relaxation time, on r²SCAN's bands with spin–orbit coupling", "program": "The DFT code and BoltzTraP2 26.3.1", "known_error": "In our only tests with gaps over 1 eV in r²SCAN, on three oxides and TiCoSb, whose gaps reach 2.2 eV, it fell short of all 14 measured coefficients, typically by a third."}, "notes": ["BoltzTraP2 interpolated the bands from 341 k-points that symmetry leaves distinct, and misses further points near the edges by about 1 meV.", "Each mass is that of one parabolic band with as many electrons and the same conductivity or Seebeck coefficient.", "The values without an axis are for grains of all orientations side by side.", "While one sign of carrier conducts, the coefficient depends on how the relaxation time changes with energy, and not on its length. The second set of values has scattering in proportion to the density of states, which in doped crystals missed measurements by more, nearly always falling short, and sometimes had the wrong sign.", "Doping only moves the Fermi level in the static crystal's bands, which is crude at 10²¹ per cm³. Phonon drag and polarons are left out, and whether the crystal can be so doped or so heated isn't calculated.", "The remaining notes are on the crystal's structure and ground state.", "In a wide-gap oxide of Ti, V, Nb, Ta, Mo or W, the gap in r²SCAN is typically 0 to 15% below the measured edge of absorption, by our tests."], "caution": "Some of these results are doubtful; see the notes after them.", "structure": {"cell": {"a": 5.071, "c": 13.872}, "sites": [["Zn", "6c", 0, 0, 0.1393], ["Ti", "6c", 0, 0, 0.3541], ["O", "18f", 0.0164, 0.3702, 0.9209]], "relaxed_in": "r²SCAN", "starting_structure": "a calculated one from the Materials Project"}, "values": {"net_doping_per_cm3": [1e+18, 1e+19, 1e+20, 1e+21], "seebeck_coefficient_microvolt_per_K": {"300 K": [-809, -611, -412, -214], "600 K": [-852, -653, -455, -255], "900 K": [-877, -679, -480, -281]}, "seebeck_coefficient_with_scattering_by_density_of_states_microvolt_per_K": {"300 K": [-790, -591, -394, -203], "600 K": [-849, -651, -452, -254], "900 K": [-877, -678, -480, -281]}, "seebeck_coefficient_by_axis_microvolt_per_K": {"a": {"300 K": [-809, -611, -412, -214], "600 K": [-851, -652, -454, -254], "900 K": [-876, -678, -480, -280]}, "c": {"300 K": [-809, -611, -412, -213], "600 K": [-856, -657, -459, -260], "900 K": [-882, -684, -485, -286]}}, "conductivity_over_relaxation_time_1e18_per_ohm_m_s": {"300 K": [0.0076, 0.076, 0.76, 7.5], "600 K": [0.0062, 0.062, 0.62, 6.0], "900 K": [0.0051, 0.051, 0.51, 5.0]}, "conductivity_over_relaxation_time_by_axis_1e18_per_ohm_m_s": {"a": {"300 K": [0.0095, 0.095, 0.94, 9.2], "600 K": [0.0076, 0.076, 0.76, 7.4], "900 K": [0.0063, 0.063, 0.63, 6.1]}, "c": {"300 K": [0.004, 0.04, 0.4, 3.9], "600 K": [0.0033, 0.033, 0.33, 3.2], "900 K": [0.0028, 0.028, 0.28, 2.7]}}, "fermi_level_above_the_conduction_band_bottom_eV": {"300 K": [-0.19, -0.13, -0.07, 0.0], "600 K": [-0.42, -0.3, -0.18, -0.06], "900 K": [-0.67, -0.49, -0.31, -0.12]}, "conductivity_mass_in_electron_masses": {"300 K": [3.7, 3.7, 3.7, 3.8], "600 K": [4.6, 4.6, 4.6, 4.7], "900 K": [5.5, 5.5, 5.5, 5.7]}, "seebeck_mass_in_electron_masses": {"300 K": [12, 12, 11, 11], "600 K": [8.0, 8.0, 8.0, 7.6], "900 K": [6.5, 6.5, 6.5, 6.3]}, "highest_power_factor_over_relaxation_time_1e10_W_per_m_K2_s": {"300 K": 34, "600 K": 39, "900 K": 39}, "doping_at_that_power_factor_per_cm3": {"300 K": 1e+21, "600 K": 1e+21, "900 K": 1e+21}, "seebeck_coefficient_at_that_power_factor_microvolt_per_K": {"300 K": -214, "600 K": -255, "900 K": -281}, "gap_of_these_bands_eV": 3.48}, "ground_state": {"method": "r²SCAN", "program": "dft", "energy_above_hull_meV_per_atom": 9, "magnetic_order": "none"}, "notes_on_the_results": {"notes": ["The bands have a gap of 3.48 eV, against a gap of 3.48 eV without spin–orbit coupling.", "Within 0.3 eV of their bottom, the conduction bands have minima at a point near k = (0.07, 0.4, 0.27) (6 valleys) and at a point near k = (0.38, 0.19, 0.69) (6 valleys, 0.14 eV higher). Here k is in the reciprocal axes of the conventional cell. Valleys with a barrier of under 15 meV between them count as one.", "The highest power factor is sought among the dopings of 10¹⁷ to 10²¹ per cm³ that give the coefficient the carriers' own sign, and leave the Fermi level within 0.5 eV of the gap. At 300, 600 and 900 K it is still rising at one of those limits.", "The remaining notes are on the crystal's structure and ground state.", "Only estimates put some other structures of this formula higher, so one may still be lower. They rest partly on a stored DFT result in the DFT code's r²SCAN, and partly on structures that a learned potential relaxed, and DFT didn't."]}, "run_times": {"this_property": ["r²SCAN+SOC single point with band energies, 2 runs (10 atoms, 98 k-points): 15 s (bands at 74 k-points) and 56 s (bands at 297 k-points) on 16 vCPUs (AMD EPYC).", "r²SCAN+SOC single point with band energies (10 atoms, 98 k-points, bands at 6 k-points): 13 s on 4 vCPUs (AMD EPYC).", "BoltzTraP2, band interpolation and Boltzmann transport (10 atoms, 13 bands, 341 irreducible k-points): 12 s on 4 vCPUs (AMD EPYC).", "BoltzTraP2, band interpolation and search for valleys (10 atoms, 13 bands, 341 irreducible k-points): 5 s on 4 vCPUs (AMD EPYC).", "Together these used 21 vCPU-minutes."]}}